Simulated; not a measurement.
{"formula": "Pt2ZnIn2", "space_group": "P-3m1", "property": "Bader charges", "method": {"name": "r²SCAN, with Bader's analysis of the density", "program": "our DFT code", "known_error": "In our tests on over 100 crystals, our DFT code's and VASP's mean charges of an element differed by 0.01 e in the median, and by about 0.3 e at most, in perchlorates, where our DFT code's match a calculation with all the electrons."}, "notes": ["A Bader charge is not an oxidation state: in a salt it's usually smaller, and in an alloy it also counts how the atoms share the space.", "Our own script averages the atoms' charges, and gives any maximum of the density on a bond between two like atoms of a non-metal or metalloid to those atoms.", "Electrons between the atoms, as in an electride, count as an atom's unless the density has a maximum there.", "The values leave out spin–orbit coupling."], "values": {"mean_charges_e": {"Pt": -1.05, "Zn": 0.57, "In": 0.76}, "mean_basin_volumes_Å3": {"Pt": 22.2, "Zn": 12.6, "In": 17.9}}, "structure": {"cell": {"a": 4.384, "c": 5.581}, "sites": [["Pt", "2d", "1/3", "2/3", 0.1542], ["Zn", "1a", 0, 0, 0], ["In", "2d", "1/3", "2/3", 0.6504]], "relaxed_in": "r²SCAN", "starting_structure": "a calculated one from the Alexandria database"}, "ground_state": {"method": "r²SCAN", "program": "our DFT code", "energy_above_hull_meV_per_atom": 30, "magnetic_order": "none"}, "run_times": {"this_property": ["Our DFT code, r²SCAN single point with Bader charges (5 atoms, 972 k-points): 14 s on 4 vCPUs (AMD EPYC)."]}}